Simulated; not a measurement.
{"formula": "Y2NCl3", "space_group": "C2/m", "property": "Bader charges", "method": {"name": "r²SCAN, with Bader's analysis of the density", "program": "our DFT code", "known_error": "In our tests on over 100 crystals, our DFT code's and VASP's mean charges of an element differed by 0.01 e in the median, and by about 0.3 e at most, in perchlorates, where our DFT code's match a calculation with all the electrons."}, "notes": ["Sites are numbered by element in the order of the structure's list, and are given only where an element's atoms differ by 0.05 e or more.", "A Bader charge is not an oxidation state: in a salt it's usually smaller, and in an alloy it also counts how the atoms share the space.", "Our own script averages the atoms' charges, and gives any maximum of the density on a bond between two like atoms of a non-metal or metalloid to those atoms.", "The remaining notes are on the crystal's structure and ground state.", "The gap of a halide in r²SCAN is typically 25 to 35% too narrow, by our tests."], "caution": "The crystal's structure or ground state is in some doubt; see the notes after the results.", "structure": {"cell": {"a": 15.833, "b": 3.828, "c": 10.555, "beta": 120.33}, "sites": [["Y", "4i", 0.0872, 0, 0.454], ["Y", "4i", 0.3634, 0, 0.2075], ["N", "4i", 0.0761, 0, 0.6567], ["Cl", "4i", 0.1637, 0, 0.0131], ["Cl", "4i", 0.2743, 0, 0.3852], ["Cl", "4i", 0.4497, 0, 0.7532]], "relaxed_in": "r²SCAN", "starting_structure": "a measured one from the Crystallography Open Database"}, "values": {"mean_charges_e": {"Y": 2.08, "N": -1.85, "Cl": -0.77}, "charges_of_unlike_sites_e": {"Y1": 2.05, "Y2": 2.11}, "mean_basin_volumes_Å3": {"Y": 14.0, "N": 17.9, "Cl": 29.9}}, "ground_state": {"method": "r²SCAN", "program": "our DFT code", "energy_above_hull_meV_per_atom": 0, "magnetic_order": "none"}, "notes_on_the_results": {"notes": ["The remaining notes are on the crystal's structure and ground state.", "Its volume ends 5% larger than in the measured structure from which it began, which is beyond the usual error."]}, "run_times": {"this_property": ["Our DFT code, r²SCAN single point with Bader charges (12 atoms, 144 k-points): 20 s on 4 vCPUs (AMD EPYC)."]}}